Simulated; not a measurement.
{"formula": "TbNiAl", "space_group": "P-62m", "property": "electron–phonon coupling and superconductivity", "method": {"name": "Harmonic phonons and their coupling to the electrons by linear response in r²SCAN, without spin–orbit coupling, and then the isotropic Eliashberg equations, with an assumed μ* of 0.13, the conventional value (arXiv:cond-mat/9604124), which we take at the phonons' root mean square energy", "program": "our DFT code", "known_error": "In our tests on 39 superconductors it gave 0.3 to 5.5 times the measured transition temperature, and typically 1.3 times, on 20 its λ was typically 1.5 times the value inferred from experiment, and a few metals that hardly superconduct, or don't, got transitions of up to 12 K, but no crystal in those tests has 4f moments."}, "notes": ["The mesh of phonons stands for a supercell 12 Å wide. The electrons' smearing of 0.4 eV, with which the phonons were calculated, can hide a weak charge-density wave. For the sums over the Fermi surface, the phonons and their coupling were interpolated onto a much denser mesh.", "Spin fluctuations are left out, and if they are strong here they would lower the transition, or remove it. The 4f moments of Tb, which would break the pairs and could remove any transition, are left out.", "In our test, V and two compounds of Ni got three to five times their measured transitions, and other crystals that are rich in V, Cr or Ni may too.", "Our own script gets the gap at 0 K, which is Δ and not 2Δ, from the isotropic transition by Mitrović's fit, the coherence length from that gap, and the penetration depth from λ and the plasma energy, as means over directions for a crystal without defects.", "The remaining notes are on the crystal's structure and ground state.", "A real form can lie above another if it is made at high pressure or temperature. DFT can also misrank two forms, as r²SCAN puts rutile above anatase, and hcp Co above bcc.", "Tb is calculated as trivalent, with its 4f electrons held in the core, so their moment and levels are left out. Its PAW file is pslibrary's, regenerated with an added f projector that was set by agreement with VASP."], "caution": "Some of these results are doubtful; see the notes after them.", "structure": {"cell": {"a": 6.86, "c": 3.972}, "sites": [["Tb", "3f", 0.4173, 0, 0], ["Ni", "1a", 0, 0, 0], ["Ni", "2d", "1/3", "2/3", 0.5], ["Al", "3g", 0.7686, 0, 0.5]], "relaxed_in": "r²SCAN", "starting_structure": "a measured one from the Crystallography Open Database"}, "values": {"electron_phonon_coupling_lambda": 0.5, "lambda_by_the_element_that_moves": {"Tb": 0.25, "Ni": 0.16, "Al": 0.09}, "three_lowest_branches_share_of_lambda_percent": 25, "most_strongly_coupled_share_of_the_zone_that_gives_half_of_lambda_percent": 47, "superconducting_temperature_without_4f_moments_K": 1.0, "superconducting_temperature_at_other_mu_star_without_4f_moments_K": {"0.10": 1.7, "0.16": 0.51}, "superconducting_temperature_anisotropic_without_4f_moments_K": 1.1, "superconducting_temperature_by_mcmillans_formula_without_4f_moments_K": 1.2, "superconducting_temperature_by_allen_and_dynes_formula_without_4f_moments_K": 1.2, "superconducting_gap_without_4f_moments_meV": 0.15, "gap_spread_without_4f_moments_percent": 30, "london_penetration_depth_without_4f_moments_nm": 66, "coherence_length_without_4f_moments_nm": 330, "sommerfeld_coefficient_with_phonon_enhancement_mJ_per_K2_per_mol_of_formula_units": 7.8, "states_of_both_spins_at_fermi_level_per_eV_per_atom": 0.73, "plasma_energy_eV": 3.7, "root_mean_square_fermi_speed_1e6_m_per_s": 0.35, "coupling_weighted_logarithmic_mean_phonon_energy_meV": 14, "coupling_weighted_root_mean_square_phonon_energy_meV": 18, "lambda_times_mean_square_phonon_energy_meV2": 150, "phonon_energy_below_which_half_of_lambda_lies_meV": 13, "highest_phonon_energy_meV": 40}, "ground_state": {"method": "r²SCAN", "program": "our DFT code", "energy_above_hull_meV_per_atom": 6, "magnetic_order_without_4f_moments": "none"}, "notes_on_the_results": {"notes": ["The anisotropic transition temperature is from equations that let the gap vary over the Fermi surface, and follow the density of states away from the Fermi level. At a quarter of that temperature, the middle 90% of the states at the Fermi level have gaps of 0.13 to 0.18 meV, a spread of 30% of their mean.", "With an eighth of the points on the mesh for the Fermi surface, λ comes out within 1%, and the transition within 0.1 K. The full mesh's density of states is within 3% of the converged one. The phonons' own mesh wasn't refined. At q = (0, 0, 0.5) and q = (0.5, 0, 0.5) in the reciprocal axes of the cell that is given, where a distortion would double the primitive cell, the phonons are merely interpolated, so an instability there could be missed.", "The remaining notes are on the crystal's structure and ground state.", "The crystal lies 6 meV per atom above another structure of this formula, one built by analogy with a form of TbNiGa, in space group Pnma."]}, "run_times": {"this_property": ["Our DFT code, r²SCAN single point, 2 runs (9 atoms): 12 s (96 k-points) and 21 s (637 k-points) on 4 vCPUs (AMD EPYC).", "Our DFT code, r²SCAN relaxation (9 atoms, 360 k-points, 5 steps): 30 s on 4 vCPUs (AMD EPYC).", "Our DFT code, r²SCAN DFPT electron–phonon coupling with its ground state, Boltzmann resistivity and Eliashberg equations (9 atoms, 324 k-points, 12-point q-mesh, 6,144-point fine k- and q-mesh): 14 min on 60 vCPUs (Intel Xeon).", "Together these used 14 vCPU-hours."]}}